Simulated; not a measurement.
{"material": "amorphous LuTaO₄ on Ge", "family": "amorphous insulators on silicon, germanium and other cubic channels", "design": {"channel": "Ge", "host": "Lu", "guest": "Ta", "share": 0.5, "nitrogen": 0}, "what": "one cell of amorphous LuTaO₄", "formula": "Lu16Ta16O64", "method": "Quenched from the melt with the learned potential PET-MAD, which also gave the vibrations, and relaxed with its cell in r²SCAN (our DFT code). The gap with vibrations is from one snapshot, so its difference from the gap at rest is noisy. A gap is at Γ. It passes over one filled level for every 20 anions, and up to as many empty ones that are spread over fewer than ten atoms. The optical permittivity is from r²SCAN in VASP.", "check_against_measurements": {"summary": "This method failed its check, against internal photoemission from one group on 12 channels and photoemission from seven groups on silicon. Between channels, a change in the insulator's conduction edge over the channel's valence edge was 0.68 eV off (root mean square), where 0.5 was allowed and predicting no change gives 0.70. A change of insulator was 0.69 eV off for electrons, against 0.64, and 0.87 for holes, against 0.92. Without silica, both were about twice as far off as predicting no change. Against internal photoemission, the conduction edges of insulators other than silica lay 0.5 eV too low on silicon, on average, and 0.5 eV too high on germanium. Barriers for holes were 0.7 eV too high on average, and Al₂O₃'s and HfO₂'s on silicon 0.9 to 2.3 eV too high. Nine of the alloy channels weren't compared, SiGe among them. The channel's gap, which the barrier for electrons subtracts, is unchecked, as are the density, the permittivity and the bonds.", "properties": {}}, "caveats": ["By our own rule, a cell is partly crystallised if its cations' strongest Bragg peak is over half a perfect crystal's. Glassy ones have 0.15 to 0.4 of it, and some lie between.", "The hybrid's gaps of these glasses can miss those of real films by about 2 eV either way. Silica's is 9.9 eV against a measured 8.9 (Afanas'ev and Stesmans, 2000)."], "quench_ps": 13.8, "partly_crystallised": false, "density_g_cm3": 8.483, "optical_permittivity_zz": 3.909, "gap_ev": {"r2scan": 3.962, "hse06": 5.099, "dielectric_dependent_pbe0": 5.924, "dielectric_dependent_pbe0_with_vibrations": 5.551}, "cations": {"Lu": {"anions_around": 7.0, "median_bond_angstrom": 2.264}, "Ta": {"anions_around": 5.812, "median_bond_angstrom": 1.972}}, "largest_force_left_ev_angstrom": 0.047, "structure_from_learned_potential": {"lattice_angstrom": [[10.956, 0.0, 0.0], [0.0, 10.956, 0.0], [0.0, 0.0, 10.956]], "sites_fractional": [["Lu", 0.3552, 0.5819, 0.0269], ["O", 0.0224, 0.8138, 0.1314], ["Lu", 0.9237, 0.9665, 0.4854], ["O", 0.3825, 0.7241, 0.4656], ["O", 0.725, 0.3345, 0.1486], ["O", 0.1912, 0.2434, 0.6632], ["Lu", 0.5583, 0.3277, 0.5035], ["Lu", 0.2734, 0.6495, 0.7271], ["Ta", 0.8041, 0.9299, 0.9129], ["Lu", 0.3755, 0.182, 0.7323], ["Ta", 0.7052, 0.7767, 0.2225], ["Ta", 0.0197, 0.6571, 0.5046], ["Ta", 0.2975, 0.9191, 0.5051], ["O", 0.2705, 0.8398, 0.6592], ["O", 0.9186, 0.4912, 0.5348], ["O", 0.9043, 0.2705, 0.6506], ["O", 0.9195, 0.4047, 0.2949], ["O", 0.077, 0.8255, 0.5272], ["Lu", 0.4776, 0.2823, 0.027], ["O", 0.8261, 0.8817, 0.31], ["O", 0.379, 0.0508, 0.5909], ["O", 0.648, 0.4052, 0.6748], ["O", 0.9486, 0.1533, 0.4214], ["O", 0.7395, 0.6197, 0.1567], ["O", 0.4656, 0.9273, 0.4268], ["O", 0.9161, 0.8606, 0.8181], ["Lu", 0.7249, 0.47, 0.2909], ["O", 0.8095, 0.1159, 0.2063], ["O", 0.9399, 0.4701, 0.0412], ["Ta", 0.5056, 0.4528, 0.7904], ["O", 0.7431, 0.068, 0.8446], ["O", 0.637, 0.7127, 0.6118], ["O", 0.4566, 0.5969, 0.6671], ["O", 0.0946, 0.4463, 0.7936], ["O", 0.8832, 0.7195, 0.5837], ["Lu", 0.1421, 0.1737, 0.3446], ["O", 0.4243, 0.4829, 0.4555], ["O", 0.1654, 0.5793, 0.5733], ["O", 0.2165, 0.001, 0.066], ["O", 0.538, 0.465, 0.9738], ["Ta", 0.9102, 0.9723, 0.1759], ["O", 0.095, 0.2201, 0.1255], ["O", 0.0222, 0.229, 0.8938], ["O", 0.5834, 0.1327, 0.3973], ["Lu", 0.089, 0.8834, 0.7344], ["O", 0.6546, 0.5154, 0.468], ["O", 0.1123, 0.7023, 0.8245], ["Lu", 0.7213, 0.2379, 0.7563], ["O", 0.4084, 0.3534, 0.6506], ["O", 0.7766, 0.3314, 0.9127], ["Ta", 0.1767, 0.8697, 0.1684], ["O", 0.577, 0.1657, 0.632], ["O", 0.8721, 0.5815, 0.8366], ["O", 0.4394, 0.5852, 0.2187], ["O", 0.1564, 0.5637, 0.0347], ["O", 0.7954, 0.8629, 0.0834], ["O", 0.5521, 0.1405, 0.136], ["Lu", 0.7779, 0.5721, 0.6579], ["O", 0.5233, 0.2754, 0.8387], ["O", 0.2557, 0.873, 0.3223], ["O", 0.2138, 0.4971, 0.308], ["O", 0.7455, 0.3015, 0.4134], ["Ta", 0.9176, 0.3263, 0.4579], ["O", 0.3436, 0.3879, 0.1158], ["Ta", 0.5558, 0.7575, 0.7743], ["Ta", 0.1604, 0.1432, 0.9823], ["Ta", 0.3685, 0.4304, 0.2809], ["O", 0.7348, 0.9774, 0.5356], ["Lu", 0.8944, 0.2728, 0.0567], ["O", 0.1508, 0.054, 0.8232], ["O", 0.6118, 0.7197, 0.3586], ["Lu", 0.2481, 0.4019, 0.536], ["O", 0.989, 0.0412, 0.6561], ["Lu", 0.425, 0.7753, 0.2752], ["Lu", 0.7437, 0.5126, 0.9727], ["O", 0.3155, 0.2836, 0.3745], ["O", 0.9331, 0.0358, 0.0138], ["Ta", 0.5708, 0.0126, 0.5449], ["O", 0.2941, 0.7593, 0.1159], ["O", 0.6324, 0.5902, 0.8156], ["O", 0.414, 0.731, 0.8657], ["O", 0.9976, 0.6542, 0.3382], ["O", 0.18, 0.0373, 0.4738], ["O", 0.0572, 0.0023, 0.2598], ["Ta", 0.5241, 0.6312, 0.502], ["O", 0.3096, 0.2074, 0.9371], ["O", 0.6699, 0.8202, 0.8845], ["O", 0.5481, 0.3516, 0.2897], ["Ta", 0.0378, 0.5558, 0.8972], ["Ta", 0.6528, 0.1988, 0.2543], ["Lu", 0.0533, 0.5268, 0.2032], ["O", 0.3447, 0.4966, 0.8429], ["O", 0.5686, 0.8417, 0.1587], ["O", 0.0911, 0.329, 0.451], ["O", 0.5365, 0.9075, 0.69], ["Ta", 0.0428, 0.1903, 0.7231]]}, "structure_after_r2scan": {"lattice_angstrom": [[10.918, -0.214, 0.026], [-0.214, 10.924, -0.052], [0.026, -0.052, 11.032]], "sites_fractional": [["Lu", 0.3633, 0.5954, 0.0268], ["O", 0.0052, 0.8271, 0.131], ["Lu", 0.9111, 0.9526, 0.4785], ["O", 0.3903, 0.7259, 0.4673], ["O", 0.7435, 0.3598, 0.1681], ["O", 0.1785, 0.2202, 0.6827], ["Lu", 0.5657, 0.3404, 0.5013], ["Lu", 0.2674, 0.6452, 0.7284], ["Ta", 0.8036, 0.9454, 0.9132], ["Lu", 0.3727, 0.1898, 0.7285], ["Ta", 0.6919, 0.7765, 0.2098], ["Ta", 0.0256, 0.6453, 0.4864], ["Ta", 0.2867, 0.9256, 0.5017], ["O", 0.2293, 0.8314, 0.6399], ["O", 0.9034, 0.4926, 0.5173], ["O", 0.9016, 0.261, 0.6539], ["O", 0.9561, 0.3562, 0.2992], ["O", 0.046, 0.8091, 0.4446], ["Lu", 0.4697, 0.283, 0.0221], ["O", 0.814, 0.8849, 0.3041], ["O", 0.375, 0.0482, 0.5971], ["O", 0.6568, 0.4152, 0.6757], ["O", 0.9381, 0.1387, 0.4281], ["O", 0.7408, 0.6212, 0.1633], ["O", 0.4516, 0.9423, 0.4145], ["O", 0.8995, 0.8345, 0.8501], ["Lu", 0.7968, 0.492, 0.3144], ["O", 0.8089, 0.1276, 0.2087], ["O", 0.9475, 0.4629, 0.0463], ["Ta", 0.5116, 0.4624, 0.7924], ["O", 0.8099, 0.0818, 0.8132], ["O", 0.6593, 0.7105, 0.6172], ["O", 0.4622, 0.6067, 0.668], ["O", 0.1248, 0.4759, 0.7763], ["O", 0.9416, 0.7097, 0.6257], ["Lu", 0.1367, 0.1836, 0.3445], ["O", 0.4354, 0.4897, 0.4549], ["O", 0.1704, 0.5883, 0.556], ["O", 0.2129, 0.0056, 0.072], ["O", 0.5418, 0.4663, 0.9771], ["Ta", 0.9039, 0.98, 0.1812], ["O", 0.1012, 0.2302, 0.1265], ["O", 0.0276, 0.2394, 0.8953], ["O", 0.5889, 0.1398, 0.3933], ["Lu", 0.0605, 0.8574, 0.7431], ["O", 0.6618, 0.5299, 0.4527], ["O", 0.121, 0.7053, 0.8508], ["Lu", 0.7182, 0.2429, 0.7608], ["O", 0.4095, 0.3615, 0.6494], ["O", 0.7655, 0.3188, 0.9292], ["Ta", 0.1657, 0.8733, 0.1711], ["O", 0.5775, 0.169, 0.6306], ["O", 0.8806, 0.5602, 0.8455], ["O", 0.4303, 0.5894, 0.2176], ["O", 0.1696, 0.5467, 0.0329], ["O", 0.774, 0.885, 0.082], ["O", 0.5679, 0.157, 0.1233], ["Lu", 0.7909, 0.5778, 0.6704], ["O", 0.5231, 0.2818, 0.8354], ["O", 0.2493, 0.8755, 0.3221], ["O", 0.2202, 0.4884, 0.329], ["O", 0.7497, 0.3126, 0.4145], ["Ta", 0.9188, 0.3045, 0.4726], ["O", 0.3401, 0.3837, 0.1204], ["Ta", 0.5546, 0.7644, 0.7684], ["Ta", 0.1514, 0.1423, 0.9843], ["Ta", 0.3789, 0.4305, 0.2806], ["O", 0.7221, 0.9707, 0.5296], ["Lu", 0.895, 0.2671, 0.0646], ["O", 0.1093, 0.0332, 0.843], ["O", 0.6077, 0.7416, 0.3591], ["Lu", 0.2546, 0.409, 0.5296], ["O", 0.9875, 0.0118, 0.6476], ["Lu", 0.415, 0.7792, 0.2791], ["Lu", 0.7474, 0.5029, 0.9902], ["O", 0.3131, 0.2836, 0.38], ["O", 0.9302, 0.051, 0.0211], ["Ta", 0.5639, 0.0202, 0.5324], ["O", 0.2774, 0.7586, 0.1188], ["O", 0.6372, 0.6043, 0.826], ["O", 0.4099, 0.7379, 0.8597], ["O", 0.9746, 0.6041, 0.3192], ["O", 0.1762, 0.0419, 0.4693], ["O", 0.0547, 0.0122, 0.2591], ["Ta", 0.5362, 0.6425, 0.5004], ["O", 0.3046, 0.1982, 0.9282], ["O", 0.6489, 0.8705, 0.8713], ["O", 0.5392, 0.3497, 0.2882], ["Ta", 0.0497, 0.5495, 0.9005], ["Ta", 0.6574, 0.2191, 0.2521], ["Lu", 0.0776, 0.486, 0.2012], ["O", 0.3546, 0.502, 0.8464], ["O", 0.549, 0.8121, 0.1375], ["O", 0.0913, 0.3161, 0.485], ["O", 0.5198, 0.8878, 0.6587], ["Ta", 0.0282, 0.1617, 0.733]]}, "run_times": ["r²SCAN and HSE06 on the channel's crystal in our DFT code (8 atoms): 44 s on 16 vCPUs (Intel Xeon).", "melt, quench and vibrations of the glass with PET-MAD, 6 runs (96 atoms): 1,146 to 2,656 s each on 4 vCPUs (AMD EPYC, Intel Xeon).", "r²SCAN relaxation of the glass in our DFT code, 6 runs (96 atoms): 163 to 670 s each on 16 vCPUs (AMD EPYC, Intel Xeon).", "levels of the glass in our DFT code, once with HSE06 and twice with dielectric-dependent PBE0, 6 runs (96 atoms): 315 to 1,113 s each on 16 vCPUs (AMD EPYC, Intel Xeon).", "melt and quench of the insulator on the channel with PET-MAD, 10 runs (224 atoms): 514 to 1,207 s each on 16 vCPUs (AMD EPYC, Intel Xeon).", "r²SCAN relaxation of the stack in our DFT code, 10 runs (224 atoms): 328 to 553 s each on 16 vCPUs (AMD EPYC, Intel Xeon)."]}